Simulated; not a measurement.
{"formula": "CdSnAs2", "space_group": "I-42d", "property": "surface energy and work function", "of": {"face": "(0 0 1)", "terminations": ["CdSn, with 2 As at 1.50 Å beneath it as cut", "2 As, with CdSn at 1.50 Å beneath it as cut"]}, "method": {"name": "r²SCAN+rVV10 on a slab", "program": "dft", "known_error": "In our r²SCAN tests, work functions were 0.2 eV too low on average and up to 0.7 (37 faces of 16 crystals), and five elements' mean surface energies within 21% of measurement; compounds' are untested."}, "notes": ["The surface stress is rough: in our test on one face of a metal, it went from 0.8 to 1.9 N/m with the mesh and the thickness.", "The cut breaks 5.3 Cd–As (2.64 Å) and 5.3 Sn–As (2.61 Å) bonds per nm², for the two new faces together.", "The slab's two sides differ, so its energy and stress are their means, and any pair of numbers is in the order of the terminations.", "The slab is bare and stoichiometric. A learned potential (PET-OMat) chose its cut and starting positions, from which r²SCAN+rVV10 relaxed it, with its middle held. A reconstruction may have been missed, and no other thickness was tried.", "The values leave out spin–orbit coupling."], "caution": "Some of these results are doubtful; see the notes after them.", "values": {"mean_surface_energy_J_per_m2": 0.82, "work_function_eV": null, "mean_tensile_surface_stress_averaged_over_directions_N_per_m": 0.8, "outer_atoms_move_out_from_slab_middle_A": [{"Cd": {"least": -0.81, "greatest": -0.32}, "Sn": {"least": -0.46, "greatest": 0.45}}, {"As": {"least": -0.45, "greatest": 0.18}}]}, "structure": {"cell": {"a": 6.115, "c": 11.967}, "sites": [["Cd", "4a", 0, 0, 0], ["Sn", "4b", 0, 0, 0.5], ["As", "8d", 0.2541, 0.25, 0.125]], "relaxed_in": "r²SCAN+rVV10", "starting_structure": "a calculated one from the Materials Project", "slab": {"atoms": 48, "thickness_A": 18.0, "surface_cell": {"a": 8.65, "b": 8.65, "gamma": 90.0}}}, "ground_state": {"method": "r²SCAN+rVV10", "program": "dft", "energy_above_hull_meV_per_atom": 0, "magnetic_order": "none"}, "notes_on_the_results": {"notes": ["The crystal has next to no gap, but the slab has one of 0.20 eV, and its Fermi level is taken at the middle of that. So its levels are unreliable, and aren't given as values.", "Relaxing forms new As–As bonds of 2.29 Å, and doubles the face's cell.", "It moves Cd atoms by up to 1.4 Å, so the values are of a face that has rearranged, and may no longer end as it was cut.", "Another cut of this face gives 0.74 J/m².", "The remaining notes are on the crystal's structure and ground state.", "The ground state's bands, in r²SCAN+rVV10, touch or overlap only slightly, and that functional can close a real gap."]}, "run_times": {"this_property": ["The learned potential PET-OMat, first guess at the structure, which DFT may not use (8 atoms): 9 s on 4 vCPUs (Intel Xeon).", "The learned potential PET-OMat, screening and relaxations of candidate slabs, 3 runs (at most 112 atoms): from 37 s (1 face) to 5.5 min (13 faces) on 16 vCPUs (AMD EPYC), summing to 6.9 min.", "r²SCAN+rVV10 relaxation in a fixed cell, 7 runs (cell with vacuum): from 8.9 min (24 atoms, 25 k-points, 4 steps) to 74 min (48 atoms, 20 k-points, 23 steps) on 16 vCPUs, summing to 3.5 h.", "r²SCAN+rVV10 single point, 13 runs: from 24 s (8 atoms, 960 k-points) to 24 min (48 atoms, 49 k-points, cell with vacuum) on 16 vCPUs, summing to 98 min.", "r²SCAN+rVV10 single point with band energies, 4 runs (cell with vacuum): from 7.4 min (24 atoms, 64 k-points, bands at 20 k-points) to 26 min (48 atoms, 49 k-points, bands at 20 k-points) on 16 vCPUs, summing to 64 min.", "Together these used 102 vCPU-hours.", "These runs were for 7 cuts of its faces together."]}}